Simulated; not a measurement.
{"subject": "A step of wet etching: the Si–O bond of Si(NHSiH₃)₂(OH)–OSiH₃, attacked in water by HF₂⁻, with 3 further water molecules", "context": "The cluster is a free molecule that stands for one site of silicon oxynitride, with no lattice to hold it. The etchant is met in buffered and dilute HF. Clusters and etchants are crossed systematically, so this needn't be a workable etch, and one step's rate isn't a film's etch rate.", "cluster_smiles": "O[Si:1](N[SiH3])(N[SiH3])[O:2][SiH3]", "etchant_smiles": "[F-:3].F", "numbered_atoms": "1 is the centre, 2 leaves it, and 3 or an atom like it attacks. Protons on N, O, S and halogens are free to move, so the names are of the starting forms.", "total_charge": -1, "method": {"search": "A learned potential (OrbMol-v2), with a correction for the solvent that we fitted to DFT, searched at random for the complexes, intermediates and saddles, with protons passing directly or by way of the other molecules. It kept only paths on which the named etchant breaks the named bond, though a water may bind the centre too, and which leave the cluster's other bonds whole. So an attack by another of the molecules, on another bond or on a capping group may be faster. Most of that search ran on a quicker network that we taught to copy the potential, which then refined the lowest. All structures are closed shells, so no path by way of radicals, or of the solid's own electrons and holes, was searched.", "structures_and_vibrations": "B3LYP-D4 in PySCF, in a C-PCM continuum of water with SMD's radii (but at least 2 Å for metals), then converged the lowest candidates, followed each saddle downhill to both its ends by relaxations in short steps, and gave the vibrations, by differences of its forces. Its basis is def2-SVP on H to F, and def2-TZVP on heavier atoms without the main groups' f functions, with diffuse functions on N, chalcogens and halogens. Every structure, vibration and energy here is from DFT or beyond. ", "energies": "Final energies are single points by PySCF, in the def2-TZVPD basis with density fitting, in SMD's continuum of water at 25 °C, with SMD18's radii for Br and I and at least 2 Å for each metal. Elements past Kr have def2's scalar-relativistic core potentials, and there is no other relativity, no spin–orbit coupling and no counterpoise correction. The second continuum is C-PCM, with 1.2 times the van der Waals radii (1.32 Å for H, and at least 2.4 Å for metals) and no surface tensions. The values in a vacuum are on the same structures. There most ions with two or more negative charges don't bind their last electrons, which only the basis holds in. CCSD(T) is a composite estimate of its basis limit in a vacuum, with ωB97M-V's solvation energy added: Hartree–Fock in quadruple zeta, MP2's correlation extrapolated from triple and quadruple zeta (both by PySCF), and Psi4's DLPNO-CCSD(T) less its local MP2 in triple zeta, with its normal cut-offs, but for a tight one on pairs and looser ones on triples. The bases are jun-cc-pV(n+d)Z for H, B to F and Al to Cl, cc-pwCVnZ for the d block, and aug-cc-pwCVnZ less its highest diffuse shell for the heavier p block, with core potentials from Cu on. The d block's outer cores and the heavier p block's d shells are correlated, and other cores are frozen. On 14 small reactions of ours, the local approximation was 0.014 eV (0.6% of their mean size) from canonical CCSD(T) on average, and at most 0.04 eV (3%), and bound every complex a little too weakly.", "charges_and_bond_orders": "Charges, Wiberg's bond orders (both in intrinsic atomic orbitals) and frontier levels are ωB97M-V's in SMD. Atoms are numbered by their lines in that point's own structure, and angles are in degrees.", "free_energies": "A free energy adds to each method's energy the zero-point and thermal terms of a rigid rotor and harmonic oscillator, with Grimme's free-rotor entropy for soft modes, at 1 mol/L. Each state is the lowest arrangement that was found for it, with no symmetry number or entropy of conformers, so values are for one bond. Changes of conformer and of hydrogen bonds, the moves of protons away from an intermediate's centre or within the reactants' and products' complexes, and a metal's uptake of water are all taken to be fast.", "barriers_and_rates": "The barrier is the largest rise in free energy along the path, from the separate reactants, their complex, or any intermediate that is reached before that rise's top. B3LYP-D4, with estimated thermal terms, judges which minima off the path are so reached. But where such a minimum seemed deep enough to raise the barrier, and its way in lay within about 30 kJ/mol of that top, ωB97M-V at 25 °C settles it for all methods. Every method's barrier is along the path that is lowest by ωB97M-V, which needn't be its own lowest. Rates are Eyring's, with no tunnelling or recrossing. The continuum is that of pure water at 25 °C at every temperature, which is a rough stand-in for a hot or concentrated bath, and its own entropy is counted in the energy. Bringing molecules together costs a gas's entropy here, so a barrier from the separate reactants probably grows too fast with temperature, by roughly 15 kJ/mol in 100 K, and these rates give no reliable activation energy."}, "known_errors": "These calculations missed their check against measurements, in every method. On 31 measured rates of molecules in water, ωB97M-V's barriers are 13 kJ/mol (17%) off on average, which is over a hundredfold in rate. It orders 49 of 53 clearly different pairs of molecules' rates rightly, but its differences are about as far off as the measured ones are large. Against 19 etch rates of Si, Ge and their compounds, each taken as one site's barrier, it's 27 kJ/mol (30%) off, and orders only 16 of 21 clear pairs rightly, so it doesn't predict selectivities. Its 22 activation energies are 30 kJ/mol (51%) too low on average. No molecule tested an oxidation, fluoride's attack on Si, or any bond of Si or Ge but Si–O, and nothing tested HfO₂, ZrO₂, a low-k film or any III–V compound but AlN. For Si–O bonds, ωB97M-V's barriers are 13 kJ/mol (19%) too high on average for four methylsiloxanes with H₃O⁺ and OH⁻, but 30 (30%) too low against six etch rates of silica. In our own tests, three new searches in place of the one, with an earlier and less thorough way of following them up, moved 102 barriers by 4 kJ/mol (6%) on average, 13 of them by over 10, and by at most 26. Converging and vibrating the structures again in a triple-zeta basis on every atom moved 21 smaller cases' barriers by 1.2 kJ/mol (1.4%) on average, and by at most 4. The forces leave out the grid's response. Adding it, on a finer grid, moved 34 structures' free energies by 0.3 kJ/mol on average (0.4% of a typical barrier), and by at most 3.", "separate_reactants": {"about": "The zero of every level is the cluster alone at 1 mol/L, and the etchant together with its waters at 1 mol/L, each in the continuum. The etchant's waters are arranged as in a further search, for forms with fewer hydrogen bonds, whose softer vibrations lower the free energy. ", "cluster": {"centre": "Si2", "centre's_charge": 1.85, "centre's_neighbours": [{"atoms": "Si2–O7", "group": "O(Si), which leaves", "length_ang": 1.642, "bond_order": 0.69, "charge": -1.02, "hydrogen_bonds_accepted": 0}, {"atoms": "Si2–O1", "group": "OH", "length_ang": 1.646, "bond_order": 0.75, "charge": -0.9, "hydrogen_bonds_accepted": 0, "angle_from_the_leaving_atom": 109}, {"atoms": "Si2–N3", "group": "NH(Si)", "length_ang": 1.704, "bond_order": 0.78, "charge": -1.2, "hydrogen_bonds_accepted": 0, "angle_from_the_leaving_atom": 114}, {"atoms": "Si2–N5", "group": "NH(Si)", "length_ang": 1.708, "bond_order": 0.77, "charge": -1.2, "hydrogen_bonds_accepted": 0, "angle_from_the_leaving_atom": 104}], "highest_filled_eV": -9.837, "lowest_empty_eV": 0.784}, "etchant_with_its_waters": {"molecules": "HF₂⁻ + 3 H₂O", "highest_filled_eV": -11.33, "imaginary_modes_counted_as_real_per_cm": ["52i"]}}, "mechanism": "associative: the centre takes a new group, and the bond breaks afterwards", "lowest_path_found": [{"point": "the reactants' complex", "molecules": "Si₄H₁₂N₂O₂ + HF₂⁻ + 3 H₂O", "free_energy_at_25_C_kJ_per_mol": {"ωB97M-V": 29.6, "PBE0-D3(BJ)": 23.3, "r²SCAN-D4": 20.1, "LC-ωPBE-D3(BJ)": 34.1, "ωB97M-V in C-PCM": 26.8}, "energy_without_thermal_terms_by_ωB97M-V_kJ_per_mol": -52.1, "centre": "Si2", "centre's_charge": 1.83, "centre's_neighbours": [{"atoms": "Si2–O7", "group": "O(Si), which leaves", "length_ang": 1.661, "bond_order": 0.66, "charge": -1.01, "hydrogen_bonds_accepted": 1}, {"atoms": "Si2–O1", "group": "OH", "length_ang": 1.63, "bond_order": 0.8, "charge": -0.93, "hydrogen_bonds_accepted": 0, "angle_from_the_leaving_atom": 109}, {"atoms": "Si2–N3", "group": "NH(Si)", "length_ang": 1.707, "bond_order": 0.77, "charge": -1.21, "hydrogen_bonds_accepted": 0, "angle_from_the_leaving_atom": 108}, {"atoms": "Si2–N5", "group": "NH(Si)", "length_ang": 1.712, "bond_order": 0.77, "charge": -1.2, "hydrogen_bonds_accepted": 0, "angle_from_the_leaving_atom": 109}], "imaginary_modes_counted_as_real_per_cm": ["32i"]}, {"point": "saddle 1", "what": "Between the two ends of its descents, Si2–F10 forms.", "unstable_mode_per_cm": "100i", "that_mode_mostly_changes": ["Si2–F10"], "free_energy_at_25_C_kJ_per_mol": {"ωB97M-V": 51.3, "PBE0-D3(BJ)": 55.2, "r²SCAN-D4": 47.0, "LC-ωPBE-D3(BJ)": 59.3, "ωB97M-V in C-PCM": 51.8}, "energy_without_thermal_terms_by_ωB97M-V_kJ_per_mol": -32.9, "centre": "Si2", "centre's_charge": 1.81, "centre's_neighbours": [{"atoms": "Si2–O7", "group": "O(Si), which leaves", "length_ang": 1.673, "bond_order": 0.62, "charge": -1.01, "hydrogen_bonds_accepted": 0}, {"atoms": "Si2–O1", "group": "OH", "length_ang": 1.668, "bond_order": 0.7, "charge": -0.87, "hydrogen_bonds_accepted": 1, "angle_from_the_leaving_atom": 100}, {"atoms": "Si2–N3", "group": "NH(Si)", "length_ang": 1.732, "bond_order": 0.73, "charge": -1.17, "hydrogen_bonds_accepted": 1, "angle_from_the_leaving_atom": 98}, {"atoms": "Si2–N5", "group": "NH(Si)", "length_ang": 1.714, "bond_order": 0.78, "charge": -1.18, "hydrogen_bonds_accepted": 0, "angle_from_the_leaving_atom": 99}, {"atoms": "Si2–F10", "group": "F", "length_ang": 2.285, "bond_order": 0.18, "charge": -0.62, "hydrogen_bonds_accepted": 2, "angle_from_the_leaving_atom": 179}]}, {"point": "intermediate 1", "what": "an adduct", "molecules": "Si₄H₁₂N₂O₂F⁻ + HF + 3 H₂O", "free_energy_at_25_C_kJ_per_mol": {"ωB97M-V": 37.4, "PBE0-D3(BJ)": 37.2, "r²SCAN-D4": 27.7, "LC-ωPBE-D3(BJ)": 43.8, "ωB97M-V in C-PCM": 36.1}, "energy_without_thermal_terms_by_ωB97M-V_kJ_per_mol": -55.7, "centre": "Si2", "centre's_charge": 1.81, "centre's_neighbours": [{"atoms": "Si2–O7", "group": "O(Si), which leaves", "length_ang": 1.751, "bond_order": 0.51, "charge": -1.02, "hydrogen_bonds_accepted": 0}, {"atoms": "Si2–O1", "group": "OH", "length_ang": 1.705, "bond_order": 0.65, "charge": -0.87, "hydrogen_bonds_accepted": 1, "angle_from_the_leaving_atom": 91}, {"atoms": "Si2–N3", "group": "NH(Si)", "length_ang": 1.765, "bond_order": 0.69, "charge": -1.16, "hydrogen_bonds_accepted": 1, "angle_from_the_leaving_atom": 90}, {"atoms": "Si2–N5", "group": "NH(Si)", "length_ang": 1.737, "bond_order": 0.75, "charge": -1.18, "hydrogen_bonds_accepted": 0, "angle_from_the_leaving_atom": 91}, {"atoms": "Si2–F10", "group": "F", "length_ang": 1.783, "bond_order": 0.43, "charge": -0.64, "hydrogen_bonds_accepted": 1, "angle_from_the_leaving_atom": 179}]}, {"point": "saddle 2", "what": "Between the two ends of its descents, Si2–O7 breaks and H26 moves from F10 to O7.", "unstable_mode_per_cm": "166i", "that_mode_mostly_changes": ["O7–H26", "F10–H26"], "free_energy_at_25_C_kJ_per_mol": {"ωB97M-V": 55.3, "PBE0-D3(BJ)": 59.9, "r²SCAN-D4": 44.1, "LC-ωPBE-D3(BJ)": 66.3, "ωB97M-V in C-PCM": 56.2}, "energy_without_thermal_terms_by_ωB97M-V_kJ_per_mol": -34.4, "centre": "Si2", "centre's_charge": 1.81, "centre's_neighbours": [{"atoms": "Si2–O7", "group": "OH(Si), which leaves", "length_ang": 1.936, "bond_order": 0.39, "charge": -0.92, "hydrogen_bonds_accepted": 0}, {"atoms": "Si2–O1", "group": "OH", "length_ang": 1.658, "bond_order": 0.74, "charge": -0.92, "hydrogen_bonds_accepted": 0, "angle_from_the_leaving_atom": 92}, {"atoms": "Si2–N3", "group": "NH(Si)", "length_ang": 1.749, "bond_order": 0.72, "charge": -1.17, "hydrogen_bonds_accepted": 1, "angle_from_the_leaving_atom": 88}, {"atoms": "Si2–N5", "group": "NH(Si)", "length_ang": 1.738, "bond_order": 0.74, "charge": -1.18, "hydrogen_bonds_accepted": 0, "angle_from_the_leaving_atom": 90}, {"atoms": "Si2–F9", "group": "F", "length_ang": 1.73, "bond_order": 0.45, "charge": -0.63, "hydrogen_bonds_accepted": 0, "angle_from_the_leaving_atom": 177}], "other_changing_bonds": [{"atoms": "O7–H26", "length_ang": 1.195, "bond_order": 0.43}, {"atoms": "F10–H26", "length_ang": 1.158, "bond_order": 0.39}]}, {"point": "the products' complex", "molecules": "Si₃H₉N₂OF₂⁻ + SiH₄O + 3 H₂O", "free_energy_at_25_C_kJ_per_mol": {"ωB97M-V": 12.8, "PBE0-D3(BJ)": 20.2, "r²SCAN-D4": 7.2, "LC-ωPBE-D3(BJ)": 26.0, "ωB97M-V in C-PCM": 15.5}, "energy_without_thermal_terms_by_ωB97M-V_kJ_per_mol": -78.3, "centre": "Si2", "centre's_charge": 1.86, "centre's_neighbours": [{"atoms": "Si2–O7", "group": "OH(Si), which leaves", "length_ang": 3.651, "bond_order": 0, "charge": -0.89, "hydrogen_bonds_accepted": 1}, {"atoms": "Si2–O1", "group": "OH", "length_ang": 1.688, "bond_order": 0.67, "charge": -0.88, "hydrogen_bonds_accepted": 1}, {"atoms": "Si2–N3", "group": "NH(Si)", "length_ang": 1.732, "bond_order": 0.75, "charge": -1.18, "hydrogen_bonds_accepted": 0}, {"atoms": "Si2–N5", "group": "NH(Si)", "length_ang": 1.765, "bond_order": 0.68, "charge": -1.16, "hydrogen_bonds_accepted": 1}, {"atoms": "Si2–F9", "group": "F", "length_ang": 1.733, "bond_order": 0.46, "charge": -0.63, "hydrogen_bonds_accepted": 1}, {"atoms": "Si2–F10", "group": "F", "length_ang": 1.755, "bond_order": 0.43, "charge": -0.64, "hydrogen_bonds_accepted": 0}]}], "barrier": {"at_25_C_kJ_per_mol": {"ωB97M-V": 55.3, "PBE0-D3(BJ)": 59.9, "r²SCAN-D4": 47.0, "LC-ωPBE-D3(BJ)": 66.3, "ωB97M-V in C-PCM": 56.2}, "range_over_the_methods_kJ_per_mol": 19.3, "that_range_as_percent_of_ωB97M-V's_barrier": 35, "by_ωB97M-V_it_runs": "from the separate reactants to saddle 2", "its_parts_by_ωB97M-V_kJ_per_mol": {"energy_in_a_vacuum": -102.6, "the_continuum": 68.2, "zero_point_energy": 16.9, "thermal_enthalpy": -10.8, "minus_T_times_entropy": 83.6}, "the_same_rise_by_the_structures'_B3LYP-D4_kJ_per_mol": 77.1}, "rates": [{"celsius": 25, "barrier_by_ωB97M-V_kJ_per_mol": 55.3, "log10_of_the_rate_per_second_with_1_mol_per_L_of_etchant": {"ωB97M-V": 3.1, "PBE0-D3(BJ)": 2.3, "r²SCAN-D4": 4.6, "LC-ωPBE-D3(BJ)": 1.2, "ωB97M-V in C-PCM": 3.0}, "log10_of_the_dilute_rate_constant_from_the_separate_reactants_by_ωB97M-V_L_per_mol_s": 3.1}, {"celsius": 80, "barrier_by_ωB97M-V_kJ_per_mol": 69.3, "log10_of_the_rate_per_second_with_1_mol_per_L_of_etchant": {"ωB97M-V": 2.6, "PBE0-D3(BJ)": 1.9, "r²SCAN-D4": 4.0, "LC-ωPBE-D3(BJ)": 1.0, "ωB97M-V in C-PCM": 2.5}}], "other_minima": [{"point": "intermediate 2", "what": "an adduct", "molecules": "Si₄H₁₃N₂O₂F + F⁻ + 3 H₂O", "free_energy_at_25_C_kJ_per_mol": {"ωB97M-V": 12.2, "PBE0-D3(BJ)": 18.2, "r²SCAN-D4": 4.8, "LC-ωPBE-D3(BJ)": 19.6, "ωB97M-V in C-PCM": 15.9}, "energy_without_thermal_terms_by_ωB97M-V_kJ_per_mol": -82.5, "centre": "Si2", "centre's_charge": 1.83, "centre's_neighbours": [{"atoms": "Si2–O7", "group": "O(Si), which leaves", "length_ang": 1.685, "bond_order": 0.62, "charge": -1.01, "hydrogen_bonds_accepted": 1}, {"atoms": "Si2–O1", "group": "OH", "length_ang": 1.655, "bond_order": 0.75, "charge": -0.94, "hydrogen_bonds_accepted": 0, "angle_from_the_leaving_atom": 115}, {"atoms": "Si2–N3", "group": "NH(Si)", "length_ang": 1.728, "bond_order": 0.77, "charge": -1.18, "hydrogen_bonds_accepted": 0, "angle_from_the_leaving_atom": 121}, {"atoms": "Si2–N5", "group": "NH₂(Si)", "length_ang": 2.019, "bond_order": 0.41, "charge": -0.95, "hydrogen_bonds_accepted": 0, "angle_from_the_leaving_atom": 86}, {"atoms": "Si2–F9", "group": "F", "length_ang": 1.722, "bond_order": 0.47, "charge": -0.62, "hydrogen_bonds_accepted": 0, "angle_from_the_leaving_atom": 92}]}], "net_reaction": {"about": "That bond's reaction with the neutral reagent, between separate molecules in the continuum with no explicit water, each at 1 mol/L but for water, which is pure. Against eight measured equilibria, ωB97M-V's net reactions are 28 kJ/mol (109%) too favourable for the four in which HF replaces a borate's OH, and 6 (47%) off on average for the rest. Against the NBS tables (Wagman et al., J. Phys. Chem. Ref. Data 11, Suppl. 2, 1982), ωB97M-V in SMD hydrates a lone HF 14 kJ/mol (43%) too weakly, and a water 4 kJ/mol (16%) too strongly, which by itself makes the side with HF too high.", "smiles": "F + O[Si](N[SiH3])(N[SiH3])O[SiH3] >> O[SiH3] + O[Si](F)(N[SiH3])N[SiH3]", "free_energy_at_25_C_kJ_per_mol": {"ωB97M-V": -30.4, "PBE0-D3(BJ)": -27.5, "r²SCAN-D4": -33.0, "LC-ωPBE-D3(BJ)": -25.5, "CCSD(T)": -28.8, "ωB97M-V in C-PCM": -27.1}, "energy_without_thermal_terms_by_ωB97M-V_kJ_per_mol": -23.3}, "other_saddles_or_held_points": {"about": "These are the structures' own B3LYP-D4 energies, with no thermal terms, above the reactants' complex. None is on the paths above.", "list": [{"between": ["intermediate 2", "intermediate 1"], "is_a_saddle": true, "energy_kJ_per_mol": 27.1, "changing_bonds_ang": ["N–H 1.41", "F–H 1.31", "O–H 1.08", "O–H 1.14"]}, {"between": ["the products' complex", "an adduct"], "is_a_saddle": true, "energy_kJ_per_mol": 42.5, "changing_bonds_ang": ["Si–O 2.21"]}]}, "starts_in_the_search": 9203, "series": ["Si(OH)–OSiH₃, with OSiH₃ or NHSiH₃ on the centre, in which what changes is the number of NHSiH₃ groups on the centre", "Si(NHSiH₃)₂(OH)–OSiH₃ with each etchant"], "structures_ang": {"the separate cluster": ["O -0.468 2.653 0.608", "Si -0.145 1.068 0.306", "N -0.271 0.276 1.810", "Si 0.622 -1.123 2.308", "N 1.383 0.756 -0.390", "Si 1.707 -0.051 -1.890", "O -1.207 0.523 -0.821", "Si -2.342 -0.632 -1.118", "H -0.572 3.248 -0.150", "H -0.959 0.631 2.475", "H 2.027 -0.804 2.679", "H -0.058 -1.699 3.493", "H 0.669 -2.133 1.222", "H 2.202 1.099 0.114", "H 1.002 -1.356 -1.957", "H 1.283 0.743 -3.073", "H 3.171 -0.278 -1.972", "H -2.071 -1.840 -0.302", "H -2.285 -0.975 -2.557", "H -3.688 -0.106 -0.785"], "the reactants' complex": ["O -1.938 -0.891 0.604", "Si -0.332 -1.073 0.391", "N 0.548 0.267 0.976", "Si 2.120 0.827 0.537", "N 0.184 -2.498 1.188", "Si 1.389 -2.609 2.424", "O -0.012 -1.224 -1.233", "Si 0.742 -2.362 -2.170", "F -1.015 2.239 2.525", "F -2.012 3.164 0.653", "O -0.296 3.349 -1.381", "O -3.107 1.126 -0.700", "O -1.108 1.034 -2.658", "H -1.471 2.666 1.683", "H 0.039 0.863 1.641", "H 2.753 -0.186 -0.337", "H 2.971 1.041 1.737", "H 2.080 2.122 -0.197", "H -0.306 -3.367 0.968", "H 1.574 -4.047 2.740", "H 2.687 -2.043 1.974", "H 1.009 -1.893 3.670", "H 0.731 -1.851 -3.560", "H 2.138 -2.567 -1.719", "H 0.010 -3.650 -2.102", "H 0.597 3.254 -1.016", "H -0.896 3.319 -0.594", "H -0.716 1.843 -2.249", "H -2.406 -0.148 0.128", "H -2.776 1.908 -0.195", "H -0.651 0.285 -2.229", "H -2.530 1.102 -1.499"], "saddle 1": ["O 0.770 -0.488 1.412", "Si 0.525 -0.263 -0.222", "N -0.455 1.094 -0.666", "Si -1.882 0.928 -1.647", "N 1.768 -0.802 -1.273", "Si 1.662 -2.162 -2.332", "O -0.600 -1.468 -0.504", "Si -1.419 -2.718 0.159", "F 3.091 2.642 -1.481", "F 2.043 1.387 0.217", "O -1.559 2.164 1.850", "O -1.222 -0.197 3.315", "O 1.119 3.064 2.158", "H 1.462 0.087 1.774", "H 0.047 1.974 -0.781", "H -2.314 2.300 -2.018", "H -1.664 0.157 -2.899", "H -2.979 0.277 -0.893", "H 2.625 -0.256 -1.315", "H 2.956 -2.260 -3.055", "H 1.434 -3.441 -1.611", "H 0.576 -2.033 -3.340", "H -2.395 -2.230 1.167", "H -2.149 -3.418 -0.925", "H -0.492 -3.671 0.819", "H 2.642 2.101 -0.759", "H -1.571 1.383 2.448", "H -1.249 1.788 0.996", "H -0.522 -0.402 2.651", "H -1.917 -0.853 3.153", "H 1.502 2.487 1.462", "H 0.166 2.830 2.144"], "intermediate 1": ["O 0.839 -0.579 1.465", "Si 0.879 -0.335 -0.222", "N -0.148 0.932 -0.897", "Si -1.489 0.563 -1.940", "N 1.971 -1.262 -1.203", "Si 1.608 -2.743 -1.999", "O -0.398 -1.509 -0.466", "Si -1.346 -2.540 0.352", "F -0.177 4.119 1.781", "F 2.163 0.874 0.041", "O -1.156 0.270 3.115", "O -1.463 2.188 1.250", "O 2.133 3.593 0.308", "H 1.550 -0.103 1.918", "H 0.344 1.792 -1.143", "H -1.892 1.850 -2.573", "H -1.184 -0.386 -3.041", "H -2.666 0.056 -1.194", "H 2.904 -0.883 -1.347", "H 2.852 -3.174 -2.698", "H 1.223 -3.849 -1.082", "H 0.543 -2.647 -3.032", "H -2.324 -1.829 1.220", "H -2.111 -3.358 -0.625", "H -0.566 -3.466 1.217", "H -0.750 3.262 1.563", "H -0.468 -0.150 2.540", "H -1.895 -0.358 3.129", "H -0.995 1.721 0.500", "H -1.443 1.533 2.001", "H 1.337 3.801 0.835", "H 2.126 2.617 0.225"], "saddle 2": ["O 0.714 0.513 -1.405", "Si -0.632 0.119 -0.520", "N -0.727 0.657 1.142", "Si -1.659 2.007 1.698", "N -1.873 -0.823 -1.289", "Si -3.337 -0.217 -1.974", "O 0.192 -1.514 0.115", "Si -0.608 -2.894 0.603", "F -1.419 1.581 -1.006", "F 2.356 -1.412 1.033", "O 3.343 -0.573 -1.366", "O 2.173 1.243 1.682", "O 3.760 2.050 -0.421", "H 1.519 -0.042 -1.385", "H -0.521 -0.035 1.861", "H -1.596 1.982 3.185", "H -1.104 3.307 1.245", "H -3.094 1.965 1.315", "H -1.663 -1.784 -1.553", "H -4.129 -1.398 -2.415", "H -3.153 0.655 -3.166", "H -4.147 0.539 -0.988", "H -1.109 -3.644 -0.573", "H 0.376 -3.726 1.334", "H -1.742 -2.557 1.495", "H 1.292 -1.443 0.575", "H 3.168 -0.992 -0.498", "H 3.600 0.347 -1.129", "H 2.381 0.288 1.583", "H 1.215 1.267 1.471", "H 3.277 2.671 -0.986", "H 3.148 1.863 0.335"], "the products' complex": ["O 0.487 0.136 1.697", "Si 0.891 0.934 0.265", "N 2.056 2.216 0.280", "Si 3.768 2.082 0.140", "N 0.119 0.368 -1.218", "Si 1.011 -0.298 -2.557", "O -1.368 -1.838 -0.474", "Si -0.592 -3.189 0.086", "F -0.408 2.042 0.562", "F 2.185 -0.215 -0.025", "O -3.546 -0.697 0.670", "O -1.969 -0.077 2.943", "O -3.059 1.923 -0.209", "H 1.019 -0.656 1.859", "H 1.692 3.155 0.430", "H 4.227 1.537 -1.164", "H 4.391 1.250 1.205", "H 4.326 3.456 0.268", "H -0.674 0.942 -1.510", "H 0.114 -0.247 -3.742", "H 2.250 0.448 -2.890", "H 1.368 -1.718 -2.318", "H -0.064 -4.006 -1.035", "H 0.533 -2.826 0.982", "H -1.601 -3.977 0.832", "H -0.824 -1.028 -0.722", "H -4.351 -1.230 0.586", "H -1.104 0.016 2.482", "H -2.598 -0.309 2.231", "H -2.830 -1.202 0.214", "H -3.323 1.019 0.066", "H -2.124 1.988 0.067"], "intermediate 2": ["O 0.927 1.333 1.091", "Si 0.761 0.581 -0.374", "N -0.266 1.162 -1.636", "Si 0.199 2.207 -2.933", "N -0.764 -0.538 0.331", "Si -1.042 -2.105 -0.485", "O 1.596 -0.874 -0.537", "Si 2.816 -1.350 -1.540", "F 2.070 1.475 -1.045", "F -0.017 -0.156 3.032", "O -2.300 1.003 3.383", "O -3.083 1.233 0.764", "O 1.877 -1.877 2.290", "H 0.552 0.867 1.881", "H -1.252 0.909 -1.635", "H 0.663 3.547 -2.488", "H 1.254 1.633 -3.805", "H -1.017 2.410 -3.768", "H -0.575 -0.694 1.338", "H -0.158 -3.123 0.112", "H -0.799 -1.953 -1.933", "H -2.458 -2.487 -0.265", "H 2.878 -2.830 -1.465", "H 2.541 -0.943 -2.938", "H 4.121 -0.792 -1.111", "H -1.623 0.044 0.344", "H -2.872 0.411 3.892", "H -2.818 2.117 0.470", "H -2.846 1.201 1.725", "H 1.191 -1.272 2.664", "H 1.870 -1.664 1.340", "H -1.425 0.524 3.303"]}, "run_times": ["search by a learned potential (OrbMol-v2) plus a model of solvation (32 atoms): 793 s on 32 vCPUs (AMD EPYC).", "convergence of saddles, with the descents to their ends, by B3LYP-D4 in C-PCM water, in PySCF, 5 runs (32 atoms): 743 to 3,300 s each on 16 vCPUs (AMD EPYC, Intel Xeon).", "relaxation of the lowest candidates by B3LYP-D4 in C-PCM water, in PySCF, 4 runs (32 atoms): 522 to 693 s each on 16 vCPUs (AMD EPYC, Intel Xeon).", "vibrations by B3LYP-D4 in C-PCM water, in PySCF, 6 runs (32 atoms): 927 to 1,296 s each on 32 vCPUs (AMD EPYC, Intel Xeon).", "def2-TZVPD single points in PySCF, in four functionals in SMD water, and in ωB97M-V also in C-PCM and a vacuum, 7 runs (32 atoms): 633 to 994 s each on 8 vCPUs (AMD EPYC, Intel Xeon).", "search by a learned potential (OrbMol-v2) plus a model of solvation, 3 runs (12 to 20 atoms): 163 to 333 s each on 16 vCPUs (AMD EPYC).", "relaxation of the lowest candidates by B3LYP-D4 in C-PCM water, in PySCF (20 atoms): 255 s on 8 vCPUs (Intel Xeon).", "vibrations by B3LYP-D4 in C-PCM water, in PySCF, 2 runs (16 to 20 atoms): 175 to 257 s each on 16 vCPUs (AMD EPYC).", "relaxation of the lowest candidates by B3LYP-D4 in C-PCM water, in PySCF, 4 runs (2 to 16 atoms): 12 to 262 s each on 4 vCPUs (AMD EPYC, Intel Xeon).", "vibrations by B3LYP-D4 in C-PCM water, in PySCF, 3 runs (2 to 12 atoms): 7 to 189 s each on 4 vCPUs (AMD EPYC).", "search by a learned potential (OrbMol-v2) plus a model of solvation, 2 runs (2 to 6 atoms): 11 to 18 s each on 4 vCPUs (AMD EPYC).", "def2-TZVPD single points in PySCF, in four functionals in SMD water, and in ωB97M-V also in C-PCM and a vacuum, 5 runs (2 to 20 atoms): 11 to 310 s each on 4 vCPUs (AMD EPYC, Intel Xeon)."]}